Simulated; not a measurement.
{"formula": "Fe3Co2Ir4", "space_group": "C2/m", "property": "Mössbauer parameters", "of": {"nucleus": "193Ir"}, "method": {"name": "r²SCAN", "program": "dft", "known_error": "These runs use the DFT code's usual PAW data, as the ground state did."}, "notes": ["The hyperfine field rests on the calculated magnetic order, leaves out its orbital and dipolar parts, which can be as large, and isn't given as a value. It has hardly been tested at this nucleus, and may be several times off.", "Spin–orbit coupling is left out, which can move the gradients at and beside Ir. In our tests it moved some heavy elements' by next to nothing, and Bi's in Bi₂Se₃ by over half.", "The gradients are those of the magnetic state, whose order, uneven filling of the orbitals or slight distortion can give a site a gradient or an asymmetry that the structure's symmetry forbids.", "The remaining notes are on the crystal's structure and ground state.", "r²SCAN puts the magnetic metals Cr, Fe and Co too low in energy beside many of their compounds, so one that has been made can seem unstable, most of all where that element is among its competing phases.", "r²SCAN can give a metal moments that are too large, or that the real one lacks, and can choose the wrong order."], "values": {"sites": {"Ir1": {"isomer_shift_mm_per_s": 0.81, "quadrupole_splitting_mm_per_s": -0.6, "Vzz_1e21_V_per_m2": -3.64, "asymmetry": 0.67, "Vzz_axis": "at 59° to its shortest bond (to Fe)", "contact_hyperfine_field_T": null}, "Ir2": {"isomer_shift_mm_per_s": 0.62, "quadrupole_splitting_mm_per_s": 1.91, "Vzz_1e21_V_per_m2": 11.9, "asymmetry": 0.49, "Vzz_axis": "at 41° to its shortest bond (to Fe)", "contact_hyperfine_field_T": null}}, "mean_isomer_shift_mm_per_s": 0.71}, "structure": {"cell": {"a": 8.177, "b": 3.734, "c": 7.949, "beta": 106.74}, "sites": [["Fe", "2a", 0, 0, 0], ["Fe", "4i", 0.3326, 0, 0.4305], ["Co", "4i", 0.329, 0, 0.7737], ["Ir", "4i", 0.0109, 0, 0.339], ["Ir", "4i", 0.3356, 0, 0.1109]], "relaxed_in": "r²SCAN", "starting_structure": "a calculated one from the Alexandria database"}, "ground_state": {"method": "r²SCAN", "program": "dft", "energy_above_hull_meV_per_atom": 104, "magnetic_order": "antiferromagnetic"}, "notes_on_the_results": {"notes": ["The parameters are for atoms at rest. Velocities are for the γ ray of 73 keV. The splitting has the sign of eQVzz, for the ground level's tabulated quadrupole moment Q of +751 mb (Stone, IAEA, INDC(NDS)-0833, 2021). A site's number counts its element's sites in the structure's order.", "At Ir1 the calculation gives a contact hyperfine field of size 13.7 T.", "At Ir2 the calculation gives a contact hyperfine field of size 4.9 T.", "By Löwdin's projections in the DFT code, Ir1's d orbitals hold 8.08 electrons, and dxy + dx²−y² − (dxz + dyz)/2 − dz² is +0.02, with z along the axis of Vzz; Ir2's d orbitals hold 8.05 electrons, and dxy + dx²−y² − (dxz + dyz)/2 − dz² is −0.07, with z along the axis of Vzz. These counts move charge from anions to cations, so they compare only between sites with like neighbours, and to about 0.03 electron. A positive imbalance makes Vzz more positive, but uneven p orbitals, which aren't counted, often outweigh it.", "The isomer shift is against Ir metal, from the density at the nucleus by a straight line that is fitted to the measured shifts of 7 sites. So few sites make the known error itself unsure, and five of them are complex ions, which we calculated in salts of our own choice."]}, "run_times": {"this_property": ["r²SCAN single point with electric field gradients (18 atoms, 864 k-points, spin-polarised): 4.7 min on 16 vCPUs (Intel Xeon).", "r²SCAN single point with electric field gradients on a coarser k-mesh as a check (18 atoms, 384 k-points, spin-polarised): 87 s on 16 vCPUs (Intel Xeon).", "r²SCAN single point (18 atoms, 480 k-points, spin-polarised): 2.0 min on 16 vCPUs (AMD EPYC).", "Together these used 2.2 vCPU-hours."]}}